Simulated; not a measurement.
{"formula": "HgCd7Te8", "space_group": "F-43m", "property": "second-order optical susceptibility", "method": {"name": "r²SCAN perturbation theory to third order, for the electrons at low frequency with the ions held, on the structure from r²SCAN+rVV10", "program": "The DFT code, with our own scripts for the figures over directions", "known_error": "In our tests on CdTe, ZnGeP₂, GaAs and ZnO, whose gaps in r²SCAN are under 1.5 eV, the largest entries were 1.2, 1.2, 1.35 and 3.2 times those measured with infrared light (ZnO's by Zu et al., arXiv:2304.14532), and a smaller entry was far rougher."}, "notes": ["The response has local fields but no excitons, and keeps r²SCAN's own gap, which is about 0.9 eV on its k-mesh, though a mesh can miss the band edges.", "d is half of χ⁽²⁾, in Voigt's notation with x, y and z along a, b and c. Symmetry, and Kleinman's at low frequency, gives the entries that aren't listed, and all change sign in the inverted crystal.", "A powder's d is Kurtz and Perry's root mean square over orientations, which ignores phase matching. The largest d is a size, without its sign.", "A direction in square brackets is a lattice vector's.", "The tests that give the known error had no compound of Hg.", "The values leave out spin–orbit coupling.", "The remaining notes are on the crystal's structure and ground state.", "Without spin–orbit coupling, a narrow gap in r²SCAN+rVV10 of a compound of Sb, Te, Hg or Tl can be too wide as well as too narrow.", "With spin–orbit coupling a gap in r²SCAN+rVV10 is usually too narrow, so it needn't be nearer the real one than the gap without."], "caution": "The crystal's structure or ground state is in some doubt; see the notes after the results.", "values": {"powder_d_pm_per_V": 86.0, "largest_d_with_pump_and_harmonic_polarised_alike_pm_per_V": 118, "light_polarised_for_that_d": "along [111]", "d_pm_per_V": {"d14": -102}, "refractive_index": 2.849, "miller_ratio_pm_per_V": 0.238}, "structure": {"cell": {"a": 13.037}, "sites": [["Hg", "4a", 0, 0, 0], ["Cd", "4b", 0.5, 0.5, 0.5], ["Cd", "24g", 0.0003, 0.25, 0.25], ["Te", "16e", 0.375, 0.375, 0.375], ["Te", "16e", 0.8747, 0.8747, 0.8747]], "relaxed_in": "r²SCAN+rVV10", "starting_structure": "an ordered model of a disordered alloy, made by putting other elements into a structure from the Materials Project or the Crystallography Open Database and relaxing it with the learned potential PET-OMat"}, "ground_state": {"method": "r²SCAN+rVV10", "program": "dft", "energy_above_hull_meV_per_atom": 2, "magnetic_order": "none"}, "notes_on_the_results": {"notes": ["Miller's ratio is the powder's d over the cube of the mean linear susceptibility. The run bounds its own numerical error at 0.18 pm/V in an entry of d.", "The remaining notes are on the crystal's structure and ground state.", "The ground state's band edges weren't searched for again with spin–orbit coupling, so its gap with that may be too wide."]}, "run_times": {"this_property": ["r²SCAN DFPT Raman tensors and χ⁽²⁾ with their ground state (16 atoms, 3×3×3 k-mesh, 5×5×5 k-mesh for the density and further k-points of its own for the field's response): 29 min on 16 vCPUs (AMD EPYC)."]}}